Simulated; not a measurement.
{"formula": "La2NiIr3Ge4", "space_group": "P-4m2", "property": "relaxed structure and formation energy", "method": {"name": "r²SCAN", "program": "dft", "known_error": "On magnetic metals in our tests, it missed measured formation enthalpies by 0.08 eV per atom and volumes by 2% on average. Its competing phases and elements may have used any of our builds. Put on one zero, their energies agreed within 0.13 meV per atom in nine of ten, but about one magnetic run in fifty ended in another state."}, "notes": ["A learned potential took the relaxation's first steps, and DFT finished it. No distortion of lower symmetry was looked for, except any that an order of spins or orbitals brings, so the crystal may be unstable against one.", "The values with spin–orbit coupling rest on a further run, with no atom moved and the spins started along c. All the others leave it out.", "The hull is built from a list of measured and predicted phases of these elements, in the same method. Most of those were relaxed by a learned potential and then loosely by DFT, which in a few left the potential's cell as it was.", "In our tests the cohesive energies of 22 transition metals missed by 0.4 eV per atom on average, and a compound carries its elements' errors in proportion.", "The states at the Fermi level are averaged over about 0.1 eV.", "A label such as Ir1 counts that element's sites, in the structure's order.", "The formation energy is relative to double hcp La, ferromagnetic fcc Ni, fcc Ir and diamond Ge.", "Our list of phases has no other structure of this formula, so none was compared."], "caution": "Some of these results are doubtful; see the notes after them.", "values": {"formation_energy_eV_per_atom": -0.793, "energy_above_hull_meV_per_atom": 52, "cohesive_energy_eV_per_atom": 5.73, "band_gap_eV": 0.0, "states_at_fermi_level_per_eV_per_atom": 0.52, "unenhanced_sommerfeld_coefficient_mJ_per_K2_per_mol_of_atoms": 1.24, "density_g_per_cm3": 10.79, "volume_Å3_per_atom": 18.53, "magnetic_order": "antiferromagnetic", "kind_of_order_is_decided_in_this_method": false, "net_moment_μB_per_formula_unit": 0.0, "formation_energy_with_spin_orbit_eV_per_atom": -0.789, "band_gap_with_spin_orbit_eV": 0.0, "states_at_fermi_level_with_spin_orbit_per_eV_per_atom": 0.53, "dimensions_of_bonding": 3, "is_polar": false, "nearest_neighbours_Å": {"Ir–Ge": 2.48, "Ni–Ge": 2.49, "La–Ir": 3.26}, "neighbours": {"La": "6 Ir (4 at 3.26 and 2 at 3.33 Å), 8 Ge (4 at 3.28 and 4 at 3.29 Å) and 2 Ni at 3.33 Å [1 more Ge at 3.82 Å]", "Ni": "4 Ge at 2.49 Å, 4 Ir at 3.03 Å and 4 La at 3.33 Å", "Ir1": "4 Ge at 2.49 Å, 4 Ni at 3.03 Å and 4 La at 3.33 Å", "Ir2": "5 Ge (1 at 2.48 and 4 at 2.50 Å) and 4 La at 3.26 Å", "Ge1 and Ge2": "4 Ir at 2.50 Å, 4 Ge at 3.03 Å and 4 La at 3.28 Å", "Ge3": "3 Ir (1 at 2.48 and 2 at 2.49 Å), 2 Ni at 2.49 Å and 4 La at 3.29 Å [1 more La at 3.82 Å]"}, "shortest_distances_of_other_pairs_Å": {"Ir–Ir": 3.98}, "lowest_mixture_of_other_formulas": [{"formula": "LaIr2Ge2", "space_group": "P4/nmm", "share_of_atoms": 0.5, "formation_energy_eV_per_atom": -0.869, "structure_is_from": "the Materials Project"}, {"formula": "LaNiIrGe2", "space_group": "P4/nmm", "share_of_atoms": 0.5, "formation_energy_eV_per_atom": -0.821, "structure_is_by_analogy": true}], "energy_above_that_mixture_meV_per_atom": 52}, "structure": {"cell": {"a": 4.29, "c": 10.066}, "sites": [["La", "2g", 0, 0.5, 0.2534], ["Ni", "1a", 0, 0, 0], ["Ir", "1b", 0.5, 0.5, 0], ["Ir", "2g", 0, 0.5, 0.6277], ["Ge", "1c", 0.5, 0.5, 0.5], ["Ge", "1d", 0, 0, 0.5], ["Ge", "2g", 0, 0.5, 0.8737]], "relaxed_in": "r²SCAN", "before_relaxation": {"source": "a calculated one from the Alexandria database", "space_group": "P-4m2", "cell": {"a": 4.329, "c": 10.081}, "sites": [["La", "2g", 0, 0.5, 0.2535], ["Ni", "1a", 0, 0, 0], ["Ir", "1b", 0.5, 0.5, 0], ["Ir", "2g", 0, 0.5, 0.6281], ["Ge", "1c", 0.5, 0.5, 0.5], ["Ge", "1d", 0, 0, 0.5], ["Ge", "2g", 0, 0.5, 0.8753]]}}, "notes_on_the_results": {"notes": ["The magnetic order is undecided, since the lowest states are too close to rank with confidence. DFT often gives a metal weak moments that the real one lacks, so this one's may not be real."]}, "run_times": {"relaxation_and_ground_state": ["The learned potential PET-OMat, first guess at the structure, which DFT may not use (10 atoms): 9 s on 4 vCPUs (Intel Xeon).", "r²SCAN single point, 7 runs (10 atoms): from 13 s (192 k-points, light settings) to 30 s (200 k-points, spin-polarised, light settings) on 4 vCPUs (AMD EPYC), summing to 2.4 min.", "r²SCAN single point, 9 runs (spin-polarised): from 18 s (10 atoms, 486 k-points) to 60 s (20 atoms, 128 k-points, light settings) on 16 vCPUs (AMD EPYC), summing to 4.6 min.", "r²SCAN relaxation, 4 runs (spin-polarised): from 25 s (10 atoms, 196 k-points, 5 steps) to 78 s (20 atoms, 256 k-points, 4 steps) on 16 vCPUs (AMD EPYC), summing to 2.7 min.", "r²SCAN single point (20 atoms, 96 k-points, spin-polarised, light settings): 2.1 min on 16 vCPUs (AMD EPYC).", "r²SCAN single point with band energies (20 atoms, 256 k-points, bands at 77 k-points, spin-polarised): 83 s on 16 vCPUs (AMD EPYC).", "r²SCAN single point with density of states (20 atoms, 50 k-points, 400-point k-mesh for the density of states, spin-polarised): 32 s on 16 vCPUs (AMD EPYC).", "r²SCAN+SOC single point with density of states (20 atoms, 50 k-points, 400-point k-mesh for the density of states): 94 s on 16 vCPUs (AMD EPYC).", "Together these used 3.6 vCPU-hours."]}}